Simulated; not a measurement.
{"formula": "NiFe2Ti3(PO4)6", "space_group": "P1", "property": "Bader charges", "method": {"name": "r²SCAN+U (U = 2.4 eV on Ni, 2.5 eV on Fe and 1.4 eV on Ti), with Bader's analysis of the density", "program": "our DFT code", "known_error": "In our tests on over 100 crystals, our DFT code's and VASP's mean charges of an element differed by 0.01 e in the median, and by about 0.3 e at most, in perchlorates, where our DFT code's match a calculation with all the electrons."}, "notes": ["Sites are numbered by element in the order of the structure's list, and are given only where an element's atoms differ by 0.05 e or more.", "A Bader charge is not an oxidation state: in a salt it's usually smaller, and in an alloy it also counts how the atoms share the space.", "Our own script averages the atoms' charges, and gives any maximum of the density on a bond between two like atoms of a non-metal or metalloid to those atoms.", "The remaining notes are on the crystal's structure and ground state.", "In our tests on oxides, the gap in r²SCAN with a U missed measured ones by 0.5 eV on average, and was about as often too wide as too narrow.", "r²SCAN+U can choose the wrong magnetic order, or give one to a crystal that really has none.", "With a U, an order of the d orbitals can distort a crystal far more than it really does."], "caution": "The crystal's structure or ground state is in some doubt; see the notes after the results.", "values": {"mean_charges_e": {"Ni": 1.47, "Fe": 1.59, "Ti": 2.49, "P": 3.9, "O": -1.48}, "charges_of_unlike_sites_e": {"O1": -1.43, "O2": -1.49, "O3": -1.52, "O4": -1.44, "O5": -1.52, "O6": -1.5, "O7": -1.52, "O8": -1.45, "O9": -1.44, "O10": -1.5, "O11": -1.49, "O12": -1.44, "O13": -1.44, "O14": -1.5, "O15": -1.49, "O16": -1.44, "O17": -1.42, "O18": -1.5, "O19": -1.49, "O20": -1.52, "O21": -1.42, "O22": -1.52, "O23": -1.51, "O24": -1.52}, "mean_basin_volumes_Å3": {"Ni": 8.5, "Fe": 11.0, "Ti": 6.8, "P": 2.8, "O": 15.2}}, "structure": {"cell": {"a": 8.447, "b": 8.457, "c": 8.495, "alpha": 60.8, "beta": 60.77, "gamma": 60.93}, "sites": [["Ni", "1a", 0, 0, 0], ["Fe", "1a", 0.1383, 0.1367, 0.1398], ["Fe", "1a", 0.6386, 0.6394, 0.6402], ["Ti", "1a", 0.2832, 0.2815, 0.2845], ["Ti", "1a", 0.4967, 0.4949, 0.4957], ["Ti", "1a", 0.7851, 0.7857, 0.7881], ["P", "1a", 0.0958, 0.6821, 0.3935], ["P", "1a", 0.1859, 0.5987, 0.8945], ["P", "1a", 0.3919, 0.0956, 0.6844], ["P", "1a", 0.6005, 0.8929, 0.187], ["P", "1a", 0.6828, 0.3922, 0.0957], ["P", "1a", 0.8932, 0.1852, 0.6004], ["O", "1a", 0.0222, 0.6445, 0.8279], ["O", "1a", 0.0564, 0.1927, 0.404], ["O", "1a", 0.0957, 0.8743, 0.2372], ["O", "1a", 0.1409, 0.5203, 0.3274], ["O", "1a", 0.1573, 0.7519, 0.9532], ["O", "1a", 0.1937, 0.4, 0.055], ["O", "1a", 0.2327, 0.0947, 0.8738], ["O", "1a", 0.2505, 0.6215, 0.4761], ["O", "1a", 0.3301, 0.1408, 0.5197], ["O", "1a", 0.3839, 0.5693, 0.7323], ["O", "1a", 0.402, 0.053, 0.1969], ["O", "1a", 0.4731, 0.251, 0.6266], ["O", "1a", 0.5207, 0.3271, 0.1381], ["O", "1a", 0.5525, 0.899, 0.7], ["O", "1a", 0.5693, 0.7292, 0.3819], ["O", "1a", 0.6212, 0.471, 0.2533], ["O", "1a", 0.6471, 0.8289, 0.0219], ["O", "1a", 0.6945, 0.5562, 0.9018], ["O", "1a", 0.7328, 0.3827, 0.5662], ["O", "1a", 0.7543, 0.9496, 0.1615], ["O", "1a", 0.8281, 0.021, 0.6444], ["O", "1a", 0.8754, 0.2372, 0.0911], ["O", "1a", 0.898, 0.6953, 0.5537], ["O", "1a", 0.9485, 0.1573, 0.7552]], "relaxed_in": "r²SCAN+U (U = 2.4 eV on Ni, 2.5 eV on Fe and 1.4 eV on Ti)", "starting_structure": "a calculated one from the Materials Project"}, "ground_state": {"method": "r²SCAN+U", "program": "our DFT code", "energy_above_hull_meV_per_atom": 18, "magnetic_order": "ferrimagnetic", "kind_of_order_is_decided_in_this_method": false}, "notes_on_the_results": {"notes": ["The remaining notes are on the crystal's structure and ground state.", "The crystal's structure is within 0.1 Å of space group R3.", "The crystal's relaxation began in space group R3 with 36 atoms in the primitive cell, and didn't keep that symmetry.", "The magnetic order is undecided, since the lowest states are too close to rank with confidence."]}, "run_times": {"this_property": ["Our DFT code, r²SCAN+U single point with Bader charges (36 atoms, 144 k-points, spin-polarised): 5.4 min on 16 vCPUs (AMD EPYC)."]}}